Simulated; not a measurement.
{"material": "amorphous SiO₂/largely crystalline HfO₂ with an oxide layer of 50% Ba and 50% Ga", "family": "dipole layers between amorphous silica and largely crystalline hafnia", "design": {"dopant": "Ga", "codopant": "Ba", "share": 50}, "added_cations_1e14_per_cm2": {"Ba": 3.63, "Ga": 3.63}, "method": "Learned potentials made this structure. NEP89 quenched the two films, and PET-MAD relaxed them, and then, with every mass set to 25 u, melted the middle of the stack at 5000 K, held it at 3200 K for 4.5 ps, cooled it to 1400 K in 9 ps and then to 100 K, and relaxed it. r²SCAN at 500 eV (PAW, Γ point, dipole correction) then relaxed it for up to 12 steps, towards 0.12 eV/Å. Atoms tagged 0 stayed where the potentials put them, and those tagged 2 moved as one body. The undoped stacks' and crystalline oxides' values were calculated beforehand in the DFT code, with the same PAW files. A threshold shift is the vacuum step of a blank, which is the same stack with a layer of HfO₂, less this stack's.", "check_against_measurements": "This method missed its check: for six elements, differences between mean shifts were 0.32 V off, where 0.25 was allowed and predicting no change gives 0.44. That supports a large change's direction, and not its size. The other quantities are unchecked. No measured shift was compared for Ba. No measured shift was compared for Ga.", "limits": "There is no silicon channel, gate metal or fixed charge, and the layer was put at the interface by hand. The potentials have no explicit long-range electrostatics. PET-MAD's energies favour large dipoles more than r²SCAN's do, so it probably exaggerates differences between layers. The slab's free faces can set its gap. The melt's height is fixed by an assumed volume for each oxide, which the added thickness mostly repeats.", "note": "This is one small glass. Its step scatters from glass to glass by 0.6 to 1.2 V, depending on the layer, so only the mean of many is a prediction. A state's shares are as the DFT code divides it among the atoms, and another division would give other shares.", "zero_of_the_shifts": "The blank only adds HfO₂ to HfO₂, which should shift nothing, yet its vacuum step lies 0.26 ± 0.05 V from that of the stack with no layer, for an unknown cause. So the zero of these shifts is unsure by about that much, and those from the blank were mostly more negative than the measured ones.", "threshold_shift_of_all_cells_V": {"mean": -0.695, "standard_error": 0.082, "cells": 128, "mean_from_the_stack_with_no_layer": -0.43}, "r2SCAN": {"vacuum_step_hafnia_less_silica_eV": -0.375, "slab_gap_eV": 4.034, "highest_filled_state_shares": {"Si": 0.0, "O": 0.95, "Hf": 0.02, "Ba": 0.0, "Ga": 0.02}, "lowest_empty_state_shares": {"Si": 0.08, "O": 0.64, "Hf": 0.1, "Ba": 0.08, "Ga": 0.1}, "threshold_shift_V": -1.231, "largest_force_left_eV_per_angstrom": 0.094, "dopants": {"Ba": {"effective_coordination_number": 5.34, "oxygen_bond_angstrom": 2.721, "share_of_its_oxygens_on_Si": 0.74, "share_of_its_oxygens_on_Hf": 0.26}, "Ga": {"effective_coordination_number": 3.88, "oxygen_bond_angstrom": 1.854, "share_of_its_oxygens_on_Si": 0.57, "share_of_its_oxygens_on_Hf": 0.43}}, "Si_O_Si_bridges": 39, "oxygens_on_one_Si": 18, "O_O_bonds": 0}, "structure_from_the_learned_potentials": {"cell_angstrom": [10.5, 10.5, 29.0], "elements": "Si Si O O Si O O Si O Si Si Si O O O O Si Si O O O O Si O O O O O Si O Si O O O O O Si O Si O Si O O O O O O O O O Si O Si Si Si Si O Si O O O O O Si Si O O O O O O Si O Hf O Hf O O O O O O O O O Hf O Hf Hf O O O O O O Hf Hf O Hf Hf O O O O O O Hf Hf O Hf Hf Hf O O Hf O Hf O O Hf O Hf O O Hf Hf O Hf O O O O O O Hf O O O O Hf O Hf O O O Ba Ba O Ga O O O O Ba Ba Ga O O Ga O Ga O", "tags": "011000010001101000101101010110100101011010111000000101110001111011010101222121111121211212211212111121122221112122212222222212112221112211221111111111111111111111", "positions_angstrom": [[4.136, 7.156, 6.221], [7.369, 9.748, 15.261], [7.5, 2.294, 10.937], [8.192, 3.64, 8.54], [0.783, 10.255, 5.873], [3.46, 0.611, 8.905], [5.888, 6.121, 8.44], [3.748, 6.563, 11.482], [10.328, 5.417, 7.818], [1.398, 2.364, 6.367], [1.23, 7.497, 5.792], [6.031, 5.398, 13.283], [10.256, 8.867, 11.649], [1.045, 3.868, 5.943], [2.569, 2.841, 9.978], [9.166, 0.664, 8.738], [3.33, 0.616, 7.298], [4.938, 7.411, 8.837], [6.191, 3.878, 12.719], [4.761, 0.127, 6.759], [5.222, 2.36, 18.449], [6.084, 10.269, 16.27], [5.347, 4.935, 7.418], [2.992, 0.834, 11.652], [4.253, 4.158, 8.327], [7.474, 6.076, 12.946], [7.31, 9.97, 6.974], [1.096, 6.704, 9.997], [10.34, 7.504, 10.861], [4.71, 5.647, 6.102], [8.462, 3.364, 10.103], [0.608, 2.029, 7.748], [0.932, 1.259, 5.238], [1.059, 0.69, 9.941], [3.703, 7.352, 7.78], [3.483, 5.109, 10.71], [5.804, 9.42, 7.043], [5.107, 3.018, 10.481], [6.134, 3.777, 18.488], [8.168, 1.87, 6.593], [10.469, 1.538, 9.142], [9.794, 10.191, 6.47], [8.351, 8.689, 15.932], [5.574, 1.363, 12.55], [2.444, 7.001, 12.237], [0.265, 6.257, 5.349], [1.03, 7.616, 7.422], [5.348, 8.243, 5.974], [2.071, 10.156, 6.892], [5.714, 8.797, 8.546], [7.937, 3.423, 6.966], [9.97, 2.726, 10.15], [8.584, 0.428, 7.217], [2.593, 1.182, 10.171], [3.872, 3.812, 9.841], [8.741, 5.273, 12.325], [6.418, 3.913, 6.789], [10.377, 4.962, 6.256], [2.784, 7.264, 5.364], [4.42, 7.511, 10.344], [9.922, 6.365, 11.99], [8.308, 4.782, 10.811], [2.978, 2.724, 14.004], [0.256, 6.779, 8.587], [6.072, 2.635, 11.714], [8.177, 0.432, 14.525], [2.973, 2.084, 6.668], [9.498, 7.511, 9.391], [0.846, 8.879, 5.022], [9.404, 4.053, 13.092], [8.918, 4.305, 6.011], [2.487, 3.69, 15.23], [3.653, 0.32, 23.914], [10.273, 7.318, 22.45], [6.139, 2.068, 22.15], [3.428, 9.024, 19.823], [6.137, 5.567, 22.157], [4.855, 7.305, 20.276], [3.53, 10.34, 14.346], [2.381, 3.933, 19.548], [4.935, 6.259, 12.522], [7.619, 7.151, 20.202], [0.888, 9.066, 22.158], [6.369, 9.033, 14.13], [0.885, 5.568, 22.164], [8.951, 5.577, 19.687], [0.974, 3.33, 15.783], [2.36, 2.069, 23.542], [1.04, 7.357, 18.358], [8.902, 3.817, 23.919], [8.862, 2.073, 21.955], [3.234, 3.908, 16.666], [7.243, 9.228, 18.778], [3.615, 2.075, 21.958], [7.498, 3.868, 19.469], [10.273, 3.818, 22.447], [1.285, 3.606, 17.869], [2.857, 6.266, 17.836], [0.955, 0.29, 18.79], [8.897, 2.211, 19.796], [6.138, 9.067, 22.155], [8.126, 6.478, 17.905], [9.933, 3.871, 20.376], [3.614, 9.066, 21.962], [3.651, 3.817, 23.917], [8.86, 5.567, 21.962], [2.359, 5.566, 23.547], [8.849, 8.858, 19.874], [5.342, 5.245, 18.618], [5.967, 0.279, 18.325], [2.359, 9.066, 23.545], [6.214, 7.429, 18.691], [8.902, 0.32, 23.909], [8.9, 7.318, 23.92], [7.608, 9.066, 23.543], [10.156, 7.234, 20.184], [10.276, 0.318, 22.442], [6.46, 3.816, 23.968], [3.61, 5.567, 21.96], [7.61, 2.069, 23.539], [3.65, 7.317, 23.915], [5.026, 0.318, 22.444], [6.463, 0.32, 23.968], [1.21, 3.816, 23.974], [3.607, 5.569, 19.798], [7.608, 5.566, 23.545], [2.604, 5.226, 14.648], [3.57, 2.134, 19.817], [1.213, 0.319, 23.968], [1.21, 7.32, 23.978], [6.46, 7.318, 23.971], [2.131, 9.197, 18.238], [4.838, 0.371, 20.152], [10.312, 2.161, 18.284], [5.022, 3.817, 22.443], [8.862, 9.064, 21.96], [2.336, 7.278, 20.042], [4.818, 8.991, 18.346], [0.888, 2.07, 22.155], [5.023, 7.316, 22.444], [9.872, 0.348, 20.284], [3.91, 6.045, 16.12], [2.247, 0.297, 20.273], [10.19, 9.094, 18.43], [7.636, 1.252, 18.648], [1.451, 8.441, 14.078], [8.849, 2.889, 15.364], [0.151, 5.336, 18.328], [9.162, 7.105, 16.355], [6.782, 3.852, 16.977], [0.455, 7.388, 16.397], [5.761, 6.89, 16.752], [3.654, 7.839, 15.371], [1.374, 4.437, 12.276], [7.855, 10.004, 12.085], [6.954, 5.547, 16.248], [2.315, 1.751, 18.186], [4.701, 3.781, 20.438], [4.775, 9.243, 15.072], [8.566, 5.639, 15.427], [3.815, 1.225, 13.249], [5.616, 5.289, 14.834]]}, "structure_after_r2SCAN": {"cell_angstrom": [10.5, 10.5, 29.0], "elements": "Si Si O O Si O O Si O Si Si Si O O O O Si Si O O O O Si O O O O O Si O Si O O O O O Si O Si O Si O O O O O O O O O Si O Si Si Si Si O Si O O O O O Si Si O O O O O O Si O Hf O Hf O O O O O O O O O Hf O Hf Hf O O O O O O Hf Hf O Hf Hf O O O O O O Hf Hf O Hf Hf Hf O O Hf O Hf O O Hf O Hf O O Hf Hf O Hf O O O O O O Hf O O O O Hf O Hf O O O Ba Ba O Ga O O O O Ba Ba Ga O O Ga O Ga O", "tags": "011000010001101000101101010110100101011010111000000101110001111011010101222121111121211212211212111121122221112122212222222212112221112211221111111111111111111111", "positions_angstrom": [[4.136, 7.156, 6.221], [8.048, 9.519, 15.04], [7.703, 2.264, 10.84], [8.192, 3.64, 8.54], [0.783, 10.255, 5.873], [3.46, 0.611, 8.905], [5.888, 6.121, 8.44], [3.992, 6.439, 11.54], [10.328, 5.417, 7.818], [1.398, 2.364, 6.367], [1.23, 7.497, 5.792], [6.305, 5.272, 13.168], [10.664, 8.741, 11.713], [1.045, 3.868, 5.943], [2.664, 2.79, 10.073], [9.166, 0.664, 8.738], [3.33, 0.616, 7.298], [4.938, 7.411, 8.837], [6.234, 3.849, 12.405], [4.761, 0.127, 6.759], [5.989, 2.103, 18.242], [6.811, 10.04, 16.094], [5.347, 4.935, 7.418], [3.126, 0.674, 11.646], [4.253, 4.158, 8.327], [7.769, 5.907, 12.938], [7.31, 9.97, 6.974], [1.239, 6.6, 9.904], [10.626, 7.379, 10.924], [4.71, 5.647, 6.102], [8.616, 3.387, 10.062], [0.608, 2.029, 7.748], [0.932, 1.259, 5.238], [1.089, 0.66, 9.969], [3.703, 7.352, 7.78], [3.821, 4.946, 10.833], [5.804, 9.42, 7.043], [5.25, 2.754, 10.262], [6.868, 3.546, 18.368], [8.168, 1.87, 6.593], [10.515, 1.502, 9.135], [9.794, 10.191, 6.47], [9.064, 8.442, 15.642], [5.88, 1.219, 12.381], [2.646, 6.804, 12.26], [0.265, 6.257, 5.349], [1.03, 7.616, 7.422], [5.348, 8.243, 5.974], [2.071, 10.156, 6.892], [5.714, 8.797, 8.546], [7.937, 3.423, 6.966], [10.109, 2.749, 10.078], [8.584, 0.428, 7.217], [2.642, 1.123, 10.214], [4.011, 3.693, 9.844], [9.036, 5.131, 12.311], [6.418, 3.913, 6.789], [10.377, 4.962, 6.256], [2.784, 7.264, 5.364], [4.472, 7.446, 10.356], [10.229, 6.219, 12.03], [8.532, 4.799, 10.773], [3.461, 2.549, 13.875], [0.256, 6.779, 8.587], [6.237, 2.52, 11.526], [8.838, 0.233, 14.326], [2.973, 2.084, 6.668], [9.615, 7.504, 9.531], [0.846, 8.879, 5.022], [9.646, 3.815, 12.956], [8.918, 4.305, 6.011], [3.099, 3.522, 15.127], [4.495, 0.064, 23.718], [11.114, 7.062, 22.254], [6.981, 1.812, 21.954], [4.217, 8.766, 19.644], [6.978, 5.311, 21.962], [5.648, 7.063, 20.086], [4.101, 10.143, 14.251], [3.188, 3.68, 19.416], [5.248, 6.309, 12.553], [8.401, 6.908, 20.029], [1.729, 8.81, 21.962], [6.985, 8.889, 13.915], [1.727, 5.313, 21.968], [9.718, 5.323, 19.518], [1.584, 3.187, 15.677], [3.202, 1.813, 23.346], [1.776, 7.118, 18.212], [9.743, 3.561, 23.723], [9.704, 1.817, 21.759], [3.88, 3.68, 16.542], [8.02, 8.995, 18.605], [4.457, 1.819, 21.762], [8.275, 3.627, 19.296], [11.114, 3.562, 22.251], [2.021, 3.37, 17.768], [3.586, 6.034, 17.713], [1.752, 0.037, 18.624], [9.684, 1.959, 19.614], [6.979, 8.811, 21.959], [8.882, 6.256, 17.735], [10.746, 3.608, 20.17], [4.455, 8.81, 21.766], [4.492, 3.561, 23.721], [9.701, 5.311, 21.766], [3.2, 5.311, 23.351], [9.631, 8.612, 19.691], [6.1, 5.035, 18.428], [6.751, 0.036, 18.15], [3.2, 8.81, 23.35], [6.994, 7.195, 18.5], [9.743, 0.064, 23.713], [9.742, 7.062, 23.724], [8.449, 8.81, 23.347], [10.942, 6.994, 19.993], [11.117, 0.062, 22.246], [7.302, 3.56, 23.772], [4.452, 5.311, 21.764], [8.451, 1.813, 23.343], [4.492, 7.061, 23.719], [5.867, 0.062, 22.248], [7.304, 0.064, 23.772], [2.052, 3.56, 23.778], [4.383, 5.337, 19.627], [8.449, 5.31, 23.349], [3.227, 5.05, 14.546], [4.37, 1.881, 19.632], [2.054, 0.063, 23.772], [2.052, 7.064, 23.782], [7.301, 7.062, 23.775], [2.902, 8.938, 18.065], [5.657, 0.123, 19.973], [11.071, 1.895, 18.092], [5.864, 3.561, 22.247], [9.703, 8.808, 21.764], [3.112, 7.038, 19.896], [5.592, 8.75, 18.159], [1.729, 1.814, 21.959], [5.864, 7.06, 22.248], [10.679, 0.098, 20.094], [4.552, 5.895, 15.968], [3.057, 0.042, 20.095], [10.951, 8.855, 18.236], [8.422, 1.016, 18.457], [1.948, 8.422, 14.088], [9.482, 2.608, 15.354], [0.906, 5.103, 18.185], [9.842, 6.852, 16.176], [7.511, 3.639, 16.837], [1.143, 7.119, 16.252], [6.476, 6.686, 16.55], [4.295, 7.68, 15.235], [1.656, 4.315, 12.415], [8.344, 10.031, 11.895], [7.587, 5.298, 16.026], [3.083, 1.512, 18.032], [5.58, 3.52, 20.203], [5.418, 9.077, 14.915], [9.206, 5.416, 15.221], [4.183, 1.027, 13.129], [6.099, 4.98, 14.738]]}, "run_times": ["melt and quench of 2 cells with the learned potential PET-MAD, 64 runs (162 atoms): 2,363 to 5,085 s each on 4 vCPUs (AMD EPYC, Intel Xeon).", "r²SCAN relaxation, 128 runs (162 atoms): 105 to 721 s each on 16 vCPUs (AMD EPYC, Intel Xeon).", "HSE06 single point, 4 runs (162 atoms): 420 to 1,134 s each on 16 vCPUs (AMD EPYC, Intel Xeon)."]}